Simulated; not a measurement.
{"formula": "ScTe", "space_group": "P6_3/mmc", "property": "thermal expansion", "method": {"name": "the quasi-harmonic approximation to first order (Grüneisen's relation), by finite displacements in r²SCAN", "program": "The DFT code for the forces and stresses, with our own scripts for the phonons and their sums", "known_error": "In our test of r²SCAN on 24 metals, mostly elements, the mean coefficient near 300 K was typically 10% from the measured one, and nine in ten were within 27%, while along an axis r²SCAN and PBEsol differed by up to 7 × 10⁻⁶/K in seven metals, and by 17 in a layered one."}, "notes": ["The phonons are frozen waves at 14 special wavevectors, in supercells of up to 48 atoms, with the crystal pulled and pushed by up to 0.8%.", "The modes and the stiffness are kept as at 0 K, so above 300 K a real crystal's coefficient usually rises further than these do.", "The full quasi-harmonic approximation, which lets the crystal soften as it swells, is no surer than the first order. Here the full approximation takes each frequency as a straight line in the strain. In our test on seven cubic crystals, a fifth to a third of its rise over the first-order value came from that simplification.", "The listed modes are at the volume of 0 K, and their Grüneisen parameters are for pressure from all sides. A single mode's is less sure than a group's, above all at a low frequency.", "In a metal the axes are much less sure than their mean.", "Left out are defects, melting and other changes of phase, and any anharmonicity beyond the modes' shift with strain.", "A mean coefficient is over the directions, and at one temperature unless a range is named. The bulk moduli are Reuss's bound. Those at 0 and 300 K are the static lattice's at those temperatures' volumes, so they have only the softening that comes from swelling. The modes are grouped by frequency, and their Grüneisen parameters are weighted by heat capacity. Those, the thermal pressures and any compliances are at the volume of 0 K with zero-point motion, and the mean coefficient is the thermal pressure over three times the modulus there.", "Wavevectors q are in the reciprocal axes of the conventional cell.", "The values leave out spin–orbit coupling.", "The remaining notes are on the crystal's structure and ground state.", "A real form can lie above another if it is made at high pressure or temperature. DFT can also misrank two forms, as r²SCAN puts rutile above anatase, and hcp Co above bcc."], "caution": "Some of these results are doubtful; see the notes after them.", "structure": {"cell": {"a": 4.132, "c": 13.735}, "sites": [["Sc", "4f", "1/3", "2/3", 0.6192], ["Te", "2a", 0, 0, 0], ["Te", "2c", "1/3", "2/3", 0.25]], "relaxed_in": "r²SCAN", "starting_structure": "a measured one from the Crystallography Open Database"}, "values": {"mean_linear_expansion_at_300_K_1e-6_per_K": 14.1, "expansion_by_axis_at_300_K_1e-6_per_K": {"a": 13.5, "b": 13.5, "c": 15.2}, "thermal_pressure_by_axis_at_300_K_MPa_per_K": {"a": 2.7, "b": 2.7, "c": 3.0}, "compliances_at_0_K_per_TPa": {"S11 + S12": 11.9, "S13": -6.31, "S33": 16.5}, "mean_linear_expansion_by_temperature_1e-6_per_K": {"100 K": 9.8, "200 K": 13.2, "300 K": 14.1, "400 K": 14.4, "500 K": 14.7, "700 K": 15.0, "1000 K": 15.3, "1300 K": null}, "mean_linear_expansion_from_300_to_1000_K_1e-6_per_K": 14.8, "fully_quasi_harmonic_expansion_at_300_K_1e-6_per_K": 15.2, "electrons_part_of_expansion_1e-6_per_K": 0.2, "mean_gruneisen_parameter_at_300_K": 1.76, "mean_frequency_by_third_of_the_modes_cm-1": {"lowest": 74, "middle": 141, "highest": 199}, "gruneisen_parameter_by_third_of_the_modes": {"lowest": 1.0, "middle": 2.0, "highest": 2.2}, "part_of_mean_expansion_by_third_of_the_modes_1e-6_per_K": {"lowest": 2.8, "middle": 5.4, "highest": 5.7}, "thermal_pressure_at_300_K_MPa_per_K": 2.8, "zero_point_swelling_percent_of_volume": 0.48, "volume_at_300_K_Å3_per_atom": 25.74, "density_at_300_K_g_per_cm3": 5.57, "static_bulk_modulus_GPa": 67, "bulk_modulus_at_0_K_GPa": 66, "bulk_modulus_at_300_K_GPa": 64, "heat_capacity_at_constant_pressure_at_300_K_J_per_K_mol_atoms": 24.9, "specific_heat_at_300_K_J_per_g_K": 0.289, "electrons_part_of_heat_capacity_J_per_K_mol_atoms": 0.4, "calculated_wavevectors": [{"at": "q = (0, 0, 1/6)", "percent_of_zone": 1.9, "modes_as_cm-1_and_gruneisen_parameter": [[13, 1.8], [13, 1.8], [17, 1.3], [63, 1.8], [63, 1.8], [80, 1.5], [85, 1.8], [85, 1.8], [107, 1.5], [115, 1.6], [115, 1.6], [137, 1.6], [167, 2.9], [174, 2.07], [174, 2.07], [181, 2.4], [182, 2.02], [182, 2.02], [202, 2.24], [212, 1.96], [212, 1.96], [212, 1.95], [212, 1.95], [214, 2.13]]}, {"at": "A", "percent_of_zone": 0.9, "modes_as_cm-1_and_gruneisen_parameter": [[39, 1.8], [39, 1.8], [39, 1.8], [39, 1.8], [50, 1.4], [50, 1.4], [104, 1.7], [104, 1.7], [104, 1.7], [104, 1.7], [125, 1.6], [125, 1.6], [178, 2.55], [178, 2.55], [179, 2.03], [179, 2.03], [179, 2.03], [179, 2.03], [208, 2.2], [208, 2.2], [213, 1.95], [213, 1.95], [213, 1.95], [213, 1.95]]}, {"at": "q = (1/6, 0, 1/6)", "percent_of_zone": 11.1, "modes_as_cm-1_and_gruneisen_parameter": [[35, 0.7], [42, 1.0], [53, 1.1], [62, 1.0], [69, 1.5], [73, 1.6], [88, 1.6], [99, 1.5], [112, 1.8], [116, 1.6], [117, 1.5], [127, 1.6], [168, 2.4], [171, 2.3], [171, 2.13], [177, 2.6], [178, 2.11], [179, 2.35], [206, 2.14], [209, 2.1], [213, 1.97], [213, 2.01], [213, 2.0], [215, 2.13]]}, {"at": "q = (1/6, 0, 1/2)", "percent_of_zone": 5.6, "modes_as_cm-1_and_gruneisen_parameter": [[40, 0.7], [40, 0.7], [50, 1.3], [50, 1.3], [81, 1.2], [81, 1.2], [94, 1.8], [94, 1.8], [105, 1.7], [105, 1.7], [128, 1.5], [128, 1.5], [169, 2.4], [169, 2.4], [175, 2.11], [175, 2.11], [179, 2.43], [179, 2.43], [210, 2.1], [210, 2.1], [213, 1.99], [213, 1.99], [213, 2.09], [213, 2.09]]}, {"at": "q = (1/3, 0, 1/6)", "percent_of_zone": 11.1, "modes_as_cm-1_and_gruneisen_parameter": [[56, 0.3], [56, 0.4], [60, 0.8], [66, 0.8], [77, 1.3], [89, 1.3], [93, 1.5], [94, 1.7], [114, 1.8], [115, 1.7], [120, 1.4], [130, 1.6], [161, 2.5], [169, 2.5], [169, 2.2], [171, 2.51], [173, 2.49], [175, 2.25], [201, 2.22], [205, 2.24], [206, 2.33], [210, 2.05], [210, 2.13], [212, 2.18]]}, {"at": "q = (1/3, 0, 1/2)", "percent_of_zone": 5.6, "modes_as_cm-1_and_gruneisen_parameter": [[57, 0.3], [57, 0.3], [64, 0.9], [64, 0.9], [78, 1.4], [78, 1.4], [103, 1.5], [103, 1.5], [106, 1.6], [106, 1.6], [128, 1.7], [128, 1.7], [164, 2.4], [164, 2.4], [173, 2.22], [173, 2.22], [174, 2.53], [174, 2.53], [203, 2.23], [203, 2.23], [209, 2.25], [209, 2.25], [210, 2.09], [210, 2.09]]}, {"at": "q = (1/2, 0, 1/6)", "percent_of_zone": 5.6, "modes_as_cm-1_and_gruneisen_parameter": [[33, -1.7], [62, 1.1], [63, 0.4], [77, 0.9], [80, 1.2], [84, 2.0], [93, 1.4], [95, 1.4], [110, 1.6], [114, 1.8], [118, 1.7], [136, 2.9], [136, 1.5], [151, 2.8], [170, 2.15], [173, 2.31], [174, 2.3], [185, 2.47], [194, 2.4], [196, 2.41], [204, 2.26], [207, 2.21], [208, 2.11], [209, 2.29]]}, {"at": "L", "percent_of_zone": 2.8, "modes_as_cm-1_and_gruneisen_parameter": [[49, 0.5], [49, 0.5], [70, 0.8], [70, 0.8], [84, 1.1], [84, 1.1], [101, 2.1], [101, 2.1], [107, 1.6], [107, 1.6], [126, 1.5], [126, 1.5], [148, 2.8], [148, 2.8], [172, 2.23], [172, 2.23], [181, 2.34], [181, 2.34], [195, 2.41], [195, 2.41], [207, 2.29], [207, 2.29], [208, 2.15], [208, 2.15]]}, {"at": "q = (1/6, 1/6, 1/6)", "percent_of_zone": 11.1, "modes_as_cm-1_and_gruneisen_parameter": [[55, 0.3], [58, 0.7], [62, 0.6], [70, 1.1], [73, 1.4], [82, 1.0], [94, 1.6], [102, 1.7], [110, 1.5], [116, 1.8], [122, 1.5], [124, 1.6], [164, 2.4], [166, 2.4], [170, 2.41], [170, 2.29], [172, 2.4], [178, 2.47], [205, 2.12], [206, 2.2], [209, 2.1], [210, 2.08], [210, 2.22], [213, 2.16]]}, {"at": "q = (1/6, 1/6, 1/2)", "percent_of_zone": 5.6, "modes_as_cm-1_and_gruneisen_parameter": [[56, 0.4], [56, 0.4], [61, 0.8], [61, 0.8], [84, 1.6], [84, 1.6], [96, 1.3], [96, 1.3], [111, 1.6], [111, 1.6], [125, 1.7], [125, 1.7], [163, 2.4], [163, 2.4], [172, 2.39], [172, 2.39], [174, 2.39], [174, 2.39], [207, 2.14], [207, 2.14], [209, 2.17], [209, 2.17], [211, 2.15], [211, 2.15]]}, {"at": "q = (1/3, 1/6, 1/6)", "percent_of_zone": 22.2, "modes_as_cm-1_and_gruneisen_parameter": [[49, -0.1], [60, 0.5], [71, 0.8], [74, 0.7], [79, 1.1], [91, 1.4], [94, 1.5], [104, 1.5], [110, 1.5], [112, 1.7], [120, 1.6], [130, 1.7], [148, 2.7], [152, 2.7], [165, 2.4], [168, 2.4], [171, 2.39], [180, 2.49], [197, 2.31], [199, 2.32], [204, 2.22], [205, 2.2], [207, 2.3], [209, 2.29]]}, {"at": "q = (1/3, 1/6, 1/2)", "percent_of_zone": 11.1, "modes_as_cm-1_and_gruneisen_parameter": [[55, 0.2], [55, 0.2], [76, 1.0], [76, 1.0], [82, 1.1], [82, 1.1], [98, 1.5], [98, 1.5], [115, 1.7], [115, 1.7], [124, 1.6], [124, 1.6], [151, 2.7], [151, 2.7], [167, 2.4], [167, 2.4], [175, 2.41], [175, 2.41], [198, 2.32], [198, 2.32], [205, 2.24], [205, 2.24], [208, 2.27], [208, 2.27]]}, {"at": "q = (1/3, 1/3, 1/6)", "percent_of_zone": 3.7, "modes_as_cm-1_and_gruneisen_parameter": [[62, 0.5], [63, 1.0], [73, 0.6], [73, 0.6], [83, 1.0], [83, 1.0], [95, 1.4], [110, 1.6], [110, 1.6], [111, 1.9], [122, 1.7], [122, 1.7], [128, 3.1], [149, 2.9], [166, 2.4], [166, 2.4], [172, 2.45], [172, 2.45], [194, 2.26], [198, 2.35], [200, 2.29], [200, 2.29], [205, 2.41], [205, 2.41]]}, {"at": "H", "percent_of_zone": 1.9, "modes_as_cm-1_and_gruneisen_parameter": [[63, 0.7], [63, 0.7], [70, 0.4], [70, 0.4], [93, 1.2], [93, 1.2], [100, 1.4], [100, 1.4], [101, 1.7], [101, 1.7], [127, 1.8], [127, 1.8], [140, 2.9], [140, 2.9], [162, 2.4], [162, 2.4], [175, 2.48], [175, 2.48], [196, 2.32], [196, 2.32], [201, 2.24], [201, 2.24], [204, 2.46], [204, 2.46]]}]}, "measured": ["Measured on ScTe (hexagonal, P63/mmc): density 5.65 g/cm³ (298 K).", "Measured: volume 24.71 Å³/atom (293 K, diffraction)."], "ground_state": {"method": "r²SCAN", "program": "dft", "energy_above_hull_meV_per_atom": 19, "magnetic_order": "none"}, "notes_on_the_results": {"notes": ["As a check, a set that samples the zone more coarsely (4 special wavevectors, in supercells of up to 32 atoms) gives a mean coefficient of 14.2 × 10⁻⁶/K and a mean Grüneisen parameter of 1.78, both at 300 K. Along an axis the two sets' coefficients differ by up to 0.1 × 10⁻⁶/K. Both sets were chosen by the learned potentials PET-OMAD and PET-OMat, which give 10.0 and 8.7 × 10⁻⁶/K for the mean coefficient at 300 K, on structures that the potentials relaxed and DFT didn't.", "By 1300 K its length along an axis has changed by over 1.7%, beyond which this first-order theory isn't trusted. At face value, and if the crystal stays solid, its mean coefficient is 15.6 × 10⁻⁶/K at 1300 K, which isn't counted as a result.", "In the coarser set of wavevectors, the Grüneisen parameters of the groups of modes differ by up to 0.05, and their mean frequencies by up to 2%.", "Modes with a negative Grüneisen parameter cancel under 1% of what the rest adds to the mean coefficient. In the coarser set that share is 0%.", "In DFT the crystal has no imaginary mode at the wavevectors that were calculated for these numbers, near the volume that zero-point motion gives it. The electrons are smeared by 0.25 eV, which can hide an instability that comes from states near the Fermi level. The crystal is stable throughout the zone in the learned potentials PET-OMAD and PET-OMat, on structures that the potentials relaxed and DFT didn't. But in the learned potential PET-MAD, which relaxes the structure in place of DFT, the crystal has an imaginary mode of 27i cm⁻¹ at rest or under a slight strain. None of the distortions that DFT tried, which a separate search in learned potentials chose and which were frozen in with nothing relaxed, lowers its energy by as much as 0.3 meV per atom. If it has a very soft mode after all, so few wavevectors miss what that adds.", "A separate calculation of its harmonic spectrum, by frozen waves, found no imaginary mode at its own wavevectors.", "The remaining notes are on the crystal's structure and ground state.", "The crystal lies 19 meV per atom above another structure of this formula, one from the Materials Project in space group P6_3/mmc too but with its atoms arranged differently."]}, "run_times": {"this_property": ["The learned potential PET-OMAD, relaxation, and quasi-harmonic phonons in supercells (8-atom unit cell): 98 s on 4 vCPUs (AMD EPYC).", "The learned potential PET-MAD, relaxation, and quasi-harmonic phonons in supercells (8-atom unit cell): 2.1 min on 4 vCPUs (AMD EPYC).", "The learned potential PET-OMat, relaxation, and quasi-harmonic phonons in supercells (8-atom unit cell): 1.7 min on 4 vCPUs (AMD EPYC).", "The learned potential PET-MAD, search for soft phonons and shears in small supercells, with nothing relaxed (8-atom unit cell, 9 irreducible q-points): 23 s on 4 vCPUs (AMD EPYC).", "The learned potential PET-OMat, search for soft phonons and shears in small supercells, with nothing relaxed (8-atom unit cell, 9 irreducible q-points): 19 s on 4 vCPUs (AMD EPYC).", "r²SCAN single point, 311 runs: from 10 s (16 atoms, 64 k-points) to 5.2 min (48 atoms, 64 k-points) on 16 vCPUs (AMD EPYC), summing to 9.0 h.", "r²SCAN single point, 12 runs (8 atoms, 576 k-points): 16 to 31 s each on 4 vCPUs (AMD EPYC), summing to 4.3 min.", "r²SCAN single point (8 atoms, 576 k-points): 20 s on 4 vCPUs (AMD EPYC).", "Together these used 144 vCPU-hours."]}}